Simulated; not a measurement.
{"formula": "Ba3In2Ge2", "space_group": "C2/m", "property": "band gap", "method": {"name": "HSE06, without phonons or spin–orbit coupling", "program": "dft", "known_error": "In our tests HSE06 closed several narrow gaps, of up to 0.3 eV, and an optical one of 0.75 eV. A zero can also be false where the real crystal has a lower symmetry."}, "caution": "The crystal's structure or ground state is in some doubt; see the notes after the results.", "structure": {"cell": {"a": 12.698, "b": 5.06, "c": 7.984, "beta": 111.35}, "sites": [["Ba", "2a", 0, 0, 0], ["Ba", "4i", 0.1673, 0, 0.587], ["In", "4i", 0.2965, 0, 0.0907], ["Ge", "4i", 0.4888, 0, 0.6573]], "relaxed_in": "r²SCAN", "starting_structure": "a calculated one from the Alexandria database"}, "values": {"band_gap_eV": 0.0, "band_gap_with_spin_orbit_eV": null}, "ground_state": {"method": "r²SCAN", "program": "dft", "energy_above_hull_meV_per_atom": 80, "band_gap_eV": 0.0, "magnetic_order": "none"}, "notes_on_the_results": {"notes": ["HSE06 with spin–orbit coupling wasn't run, since so plain a metal would have no gap with it either.", "The remaining notes are on the crystal's structure and ground state.", "Another structure of this formula, one built by analogy with a form of Ba₃Al₂Ge₂, in space group Immm, lies 48 meV per atom below the crystal."]}, "run_times": {"this_property": ["HSE06 single point with band energies (7 atoms, 72 k-points, bands at 12 k-points): 31 s on 16 vCPUs (Intel Xeon)."]}}